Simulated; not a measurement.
{"series": "Knocking atoms off GaN(0001), with NH₂ on three in four of the top Ga atoms and NH₃ on the rest, along the normal", "what_changes": "the kicked atoms", "about": "These values are gathered from the members' own records, and the series may have further members that aren't given here. A pair of members is compared in the methods that have both. The methods disagree on it if two put it in opposite orders, each by more than any stated margin, and it's otherwise too close to tell if one is within that margin. Signs are counted likewise. A percentage is null where the mean size is within the margin. Agreement between methods doesn't show that they're right.", "quantities": [{"quantity": "the least kick that takes it off, in eV", "methods_and_checks": ["Molecular dynamics in r²SCAN in VASP, on few k-points, with each threshold found to within 3%. Where surfaces are compared, each has one site, chosen for its few bonds to the host, and beside a foreign atom if any is. It needn't be the easiest site. A group's atoms all get the same velocity, and the threshold for a recoil of just one of them could be quite different. A sample was searched again in other functionals. Three thresholds in r²SCAN were checked against electron-beam damage. A threshold's largest part is the energy to free an atom, which was checked by 24 elements' cohesive energies, without zero-point or spin–orbit terms. In r²SCAN those are a mean of 0.36 eV (6%) off, and the differences between elements 0.51 eV (25%), of which 94% have the right sign. The three thresholds meet the marks that were set beforehand, and those differences miss theirs, of 20%. Neither check has a surface of this sort, so it's unchecked."], "members": [{"member": "Ga(NH₂) from atom 85, with 3 bonds to N", "note": "Its own record lists doubts.", "r²SCAN": 10.2}, {"member": "NH₃ from atom 105, with 1 bond to Ga", "note": "Its own record lists doubts.", "r²SCAN": 2.47}]}, {"quantity": "the frozen removal energy, in eV", "methods_and_checks": ["In VASP, on few k-points. The energy to take the kicked atoms far away with every atom frozen, theirs and the slab's, as single points on the r²SCAN structure. The slab and the free atoms are each neutral, and each the lowest that a few starting spins led to. The other methods start from r²SCAN's electronic states, and only rVV10 has long-range dispersion. Nothing relaxes, so it's more than a desorption energy. It can't be measured."], "members": [{"member": "Ga(NH₂) from atom 85, with 3 bonds to N", "note": "Its own record lists doubts.", "r²SCAN": 7.26, "r²SCAN+rVV10": 7.72, "PBEsol": 7.35, "RPBE": 5.45, "HSE06": 7.32}, {"member": "NH₃ from atom 105, with 1 bond to Ga", "note": "Its own record lists doubts.", "r²SCAN": 2.35, "r²SCAN+rVV10": 2.57, "PBEsol": 2.38, "RPBE": 1.48, "HSE06": 2.19}], "agreement": {"margin": 0.1, "all methods": {"on_each_member's_sign": {"agree": 2, "disagree": 0}, "on_each_pair's_order": {"agree": 1, "disagree": 0}}, "r²SCAN+rVV10 against r²SCAN": {"on_each_member's_sign": {"agree": 2, "disagree": 0}, "on_each_pair's_order": {"agree": 1, "disagree": 0}, "mean_difference": 0.34, "mean_absolute_difference_as_percent_of_the_mean_size": 7.1, "mean_absolute_difference_in_changes_between_members_as_percent_of_their_mean_size": 4.9}, "PBEsol against r²SCAN": {"on_each_member's_sign": {"agree": 2, "disagree": 0}, "on_each_pair's_order": {"agree": 1, "disagree": 0}, "mean_difference": 0.06, "mean_absolute_difference_as_percent_of_the_mean_size": 1.2, "mean_absolute_difference_in_changes_between_members_as_percent_of_their_mean_size": 1.2}, "RPBE against r²SCAN": {"on_each_member's_sign": {"agree": 2, "disagree": 0}, "on_each_pair's_order": {"agree": 1, "disagree": 0}, "mean_difference": -1.34, "mean_absolute_difference_as_percent_of_the_mean_size": 27.9, "mean_absolute_difference_in_changes_between_members_as_percent_of_their_mean_size": 19.1}, "HSE06 against r²SCAN": {"on_each_member's_sign": {"agree": 2, "disagree": 0}, "on_each_pair's_order": {"agree": 1, "disagree": 0}, "mean_difference": -0.05, "mean_absolute_difference_as_percent_of_the_mean_size": 2.3, "mean_absolute_difference_in_changes_between_members_as_percent_of_their_mean_size": 4.5}}}]}